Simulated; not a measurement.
{"formula": "Na2TlCeI6", "space_group": "R3", "property": "orbital make-up of the electronic states", "method": {"name": "r²SCAN+U (U = 1 eV on Ce), with Löwdin's projections of the states", "program": "dft", "known_error": "We haven't tested it with a U on an f shell, and without a U another choice of orbitals often changes a share by 10 to 60% of itself, and typically moves a centre by 0.1 eV, or by 0.3 for an early metal's d and 0.7 for a metal's p."}, "notes": ["The DFT code projects the states on free atoms' orbitals, made orthogonal by Löwdin's method, and our own script averages over energy, so counts and shares are approximate.", "A shell's centre is the mean energy of the middle 80% of its filled states, over all its element's atoms, and its marks are the means around their 10% and 90% points. Its count includes its share of the bonds, so a formally empty shell has one too.", "Energies are from the valence-band top, and states are counted down to −12 eV, or −17 for Tl 6s, Tl 6p, Ce 5d and I 5p. A shell may have gaps between its marks, so its centre is a mean and needn't be a level. Weight in a distant band can pull a mark far out, and the centre too.", "The U lowers the filled states of the shell that it acts on and raises the empty ones, so these figures depend on its size.", "The shares of the highest filled and the lowest empty state are means over any states that are degenerate with them. Those within 0.3 eV can differ, since a flatter band nearby can outweigh that state.", "The rest of the states lies in shells that aren't named, such as most elements' outer s, or in no orbital, as between the atoms. Most metals' empty p shells aren't projected on, so their neighbours' counts and shares take in part of that weight.", "The d shell of Ce is wide enough to take in part of the neighbours' states, so its weight in the filled states can be too high.", "These states are calculated without spin–orbit coupling, which would split Ce 4f, I 5p and Tl 6p.", "The remaining notes are on the crystal's structure and ground state.", "In our tests on UO₂, CeO₂ and CeF₃, the gap in r²SCAN+U was about 1 to 3 eV too narrow (against the measured gaps in Chen and Kaltsoyannis, J. Phys. Chem. C 126, 11426, 2022; Lukens et al., Chemical Science, 2023; and Itoh et al., Journal of Luminescence, 2009).", "r²SCAN+U can choose the wrong magnetic order, or give one to a crystal that really has none."], "caution": "The crystal's structure or ground state is in some doubt; see the notes after the results.", "structure": {"cell": {"a": 8.155, "c": 22.458}, "sites": [["Na", "3a", 0, 0, 0], ["Na", "3a", 0, 0, 0.4889], ["Tl", "3a", 0, 0, 0.1889], ["Ce", "3a", 0, 0, 0.6768], ["I", "9b", -0.002, 0.3396, 0.4167], ["I", "9b", 0.0148, 0.6275, 0.2543]], "relaxed_in": "r²SCAN+U (U = 1 eV on Ce)", "starting_structure": "a calculated one from the Alexandria database"}, "values": {"filled_shells": {"Tl 6s": {"electrons_per_atom": 2.0, "centre_eV": -3.96, "lower_mark_eV": -4.6, "upper_mark_eV": -0.4}, "Tl 6p": {"electrons_per_atom": 0.9, "centre_eV": null, "lower_mark_eV": null, "upper_mark_eV": -1.0}, "Ce 5d": {"electrons_per_atom": 1.7, "centre_eV": null, "lower_mark_eV": null, "upper_mark_eV": -1.2}, "Ce 4f": {"electrons_per_atom": 1.2, "centre_eV": -0.07, "lower_mark_eV": -1.0, "upper_mark_eV": 0.0}, "I 5p": {"electrons_per_atom": 5.4, "centre_eV": -1.42, "lower_mark_eV": -2.3, "upper_mark_eV": -0.7}}, "shares_within_0.3_eV_of_the_valence_band_top_percent": {"Ce 4f": 55, "I 5p": 36, "Tl 6s": 7, "Ce 5d": 1, "the rest": 1}, "shares_within_0.3_eV_of_the_conduction_band_bottom_percent": {"Ce 4f": 96, "I 5p": 3, "the rest": 1}, "shares_of_the_highest_filled_state_percent": {"Ce 4f": 98, "I 5p": 1}, "shares_of_the_lowest_empty_state_percent": {"Ce 4f": 96, "I 5p": 2, "Tl 6p": 1, "the rest": 1}, "other_spins_edge_below_the_valence_band_top_eV": 0.18, "other_spins_edge_above_the_conduction_band_bottom_eV": 0.89, "top_and_bottom_have_opposite_spins": false}, "ground_state": {"method": "r²SCAN+U", "program": "dft", "energy_above_hull_meV_per_atom": 25, "magnetic_order": "ferromagnetic", "kind_of_order_is_decided_in_this_method": false}, "notes_on_the_results": {"notes": ["Part of Tl 6p lies far down, among the s bands, which pull its lower mark down to −11.6 eV, and can pull its centre too, which comes out at −3.28 eV, so neither is given as a value.", "Part of Ce 5d lies far down, among the s bands, which pull its lower mark down to −9.9 eV, and can pull its centre too, which comes out at −2.52 eV, so neither is given as a value.", "The remaining notes are on the crystal's structure and ground state.", "The magnetic order is undecided, since the lowest states are too close to rank with confidence. The spins lie 8.2 Å or more apart and hardly couple, so they would be paramagnetic at all but the lowest temperatures.", "The electrons with a U may settle in several states, and this is the lowest that a search found in this cell."]}, "run_times": {"this_property": ["r²SCAN+U single point with density of states (10 atoms, 4×4×4 k-mesh, 9×9×9 k-mesh for the density of states, spin-polarised): 2.3 min on 16 vCPUs (Intel Xeon)."]}}